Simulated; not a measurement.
{"formula": "Mg14ZnAl", "space_group": "P-6m2", "property": "relaxed structure and formation energy", "method": {"name": "r²SCAN", "program": "dft", "known_error": "On alloys and other crystals with few anions or none in our tests, it missed measured formation enthalpies by 0.05 eV per atom and volumes by 1.5% on average. Its competing phases and elements may have used any of our builds. Put on one zero, their energies agreed within 0.13 meV per atom in nine of ten, but about one magnetic run in fifty ended in another state."}, "notes": ["A learned potential took the relaxation's first steps, and DFT finished it. No distortion of lower symmetry was looked for, except any that an order of spins or orbitals brings, so the crystal may be unstable against one.", "The hull is built from a list of measured and predicted phases of these elements, in the same method. Most of those were relaxed by a learned potential and then loosely by DFT, which in a few left the potential's cell as it was.", "The states at the Fermi level are averaged over about 0.1 eV.", "A label such as Mg1 counts that element's sites, in the structure's order.", "The formation energy is relative to hcp Mg, hcp Zn and fcc Al.", "The relaxed crystal is itself among the listed phases, one from the Materials Project."], "caution": "Some of these results are doubtful; see the notes after them.", "values": {"formation_energy_eV_per_atom": 0.01, "energy_above_hull_meV_per_atom": 29, "cohesive_energy_eV_per_atom": 1.8, "band_gap_eV": 0.0, "states_at_fermi_level_per_eV_per_atom": 0.36, "unenhanced_sommerfeld_coefficient_mJ_per_K2_per_mol_of_atoms": 0.86, "density_g_per_cm3": 2.1, "volume_Å3_per_atom": 21.39, "magnetic_order": "none", "dimensions_of_bonding": 3, "is_polar": false, "nearest_neighbours_Å": {"Mg–Zn": 3.07, "Mg–Mg": 3.08, "Mg–Al": 3.1}, "neighbours": {"Mg1": "12 Mg (6 at 3.10 and 6 at 3.13 Å) [anticuboctahedron]", "Mg2": "10 Mg (6 at 3.10, 2 at 3.12 and 2 at 3.14 Å) and 2 Zn at 3.13 Å [anticuboctahedron]", "Mg3": "10 Mg (2 at 3.10 and 8 at 3.13 Å) and 2 Al at 3.13 Å [anticuboctahedron]", "Mg4": "1 Zn at 3.07 Å, 10 Mg at 3.08 to 3.18 Å and 1 Al at 3.10 Å [anticuboctahedron]", "Zn": "12 Mg (6 at 3.07 and 6 at 3.13 Å) [anticuboctahedron]", "Al": "12 Mg (6 at 3.10 and 6 at 3.13 Å) [anticuboctahedron]"}, "lowest_mixture_of_other_formulas": [{"formula": "Mg", "share_of_atoms": 0.734}, {"formula": "Mg3Zn2Al", "space_group": "Fd-3m", "share_of_atoms": 0.188, "formation_energy_eV_per_atom": -0.094, "structure_is_by_analogy": true}, {"formula": "Mg3Al2", "space_group": "P4_132", "share_of_atoms": 0.078, "formation_energy_eV_per_atom": -0.018, "structure_is_from": "OQMD"}], "energy_above_that_mixture_meV_per_atom": 29}, "structure": {"cell": {"a": 6.26, "c": 10.085}, "sites": [["Mg", "2g", 0, 0, 0.2506], ["Mg", "3j", 0.8341, 0.1659, 0], ["Mg", "3k", 0.8334, 0.1666, 0.5], ["Mg", "6n", 0.4971, 0.5029, 0.2482], ["Zn", "1c", "1/3", "2/3", 0], ["Al", "1d", "1/3", "2/3", 0.5]], "relaxed_in": "r²SCAN", "before_relaxation": {"source": "a calculated one from the Materials Project", "space_group": "P-6m2", "cell": {"a": 6.279, "c": 10.299}, "sites": [["Mg", "2g", 0, 0, 0.2491], ["Mg", "3j", 0.8336, 0.1664, 0], ["Mg", "3k", 0.8333, 0.1667, 0.5], ["Mg", "6n", 0.4979, 0.5021, 0.2495], ["Zn", "1c", "1/3", "2/3", 0], ["Al", "1d", "1/3", "2/3", 0.5]]}}, "notes_on_the_results": {"notes": ["Learned potentials relaxed some other structures of this formula and put them higher, and DFT didn't calculate them, so one may still be lower. The nearest is in space group Amm2, and is estimated to lie about 5 meV per atom higher.", "No moments survive from a start with parallel spins."]}, "run_times": {"relaxation_and_ground_state": ["The learned potential PET-MAD, first guess at the structure, which DFT may not use (16 atoms): 11 s on 4 vCPUs (Intel Xeon).", "r²SCAN single point, 3 runs (16 atoms): from 15 s (144 k-points, light settings) to 48 s (144 k-points, spin-polarised, light settings) on 4 vCPUs (Intel Xeon), summing to 1.8 min.", "r²SCAN relaxation, 2 runs (16 atoms): 45 s (144 k-points, 5 steps) and 52 s (847 k-points, 4 steps) on 4 vCPUs.", "r²SCAN single point with band energies (16 atoms, 196 k-points, bands at 88 k-points): 65 s on 4 vCPUs (Intel Xeon 6975P-C).", "Together these used 19 vCPU-minutes."]}}